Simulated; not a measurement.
{"material": "amorphous SiO₂/largely crystalline HfO₂ with an oxide layer of 75% Be and 25% Tb", "family": "dipole layers between amorphous silica and largely crystalline hafnia", "design": {"dopant": "Be", "codopant": "Tb", "share": 25}, "added_cations_1e14_per_cm2": {"Be": 5.44, "Tb": 1.81}, "method": "Learned potentials made this structure. NEP89 quenched the two films, and PET-MAD relaxed them, and then, with every mass set to 25 u, melted the middle of the stack at 5000 K, held it at 3200 K for 4.5 ps, cooled it to 1400 K in 9 ps and then to 100 K, and relaxed it. r²SCAN in our DFT code at 500 eV (PAW, Γ point, dipole correction) then relaxed it for up to 12 steps, towards 0.12 eV/Å. Atoms tagged 0 stayed where the potentials put them, and those tagged 2 moved as one body. The undoped stacks' and crystalline oxides' values were calculated beforehand in our DFT code, with the same PAW files. A threshold shift is the vacuum step of a blank, which is the same stack with a layer of HfO₂, less this stack's. The learned potential is poor for open 4f shells, so it melted Y in place of Tb, and only the DFT relaxation tells the two apart. There Tb is trivalent, with its 4f electrons held in the core, so their levels are left out of the gap.", "check_against_measurements": "This method missed its check: for six elements, differences between mean shifts were 0.32 V off, where 0.25 was allowed and predicting no change gives 0.44. That supports a large change's direction, and not its size. The other quantities are unchecked. No measured shift was compared for Be. No measured shift was compared for Tb.", "limits": "There is no silicon channel, gate metal or fixed charge, and the layer was put at the interface by hand. The potentials have no explicit long-range electrostatics. PET-MAD's energies favour large dipoles more than r²SCAN's do, so it probably exaggerates differences between layers. The slab's free faces can set its gap. The melt's height is fixed by an assumed volume for each oxide, which the added thickness mostly repeats.", "note": "This is one small glass. Its step scatters from glass to glass by 0.6 to 1.2 V, depending on the layer, so only the mean of many is a prediction. A state's shares are as our DFT code divides it among the atoms, and another division would give other shares.", "caution": "Some of these results are doubtful; see the notes after them.", "zero_of_the_shifts": "The blank only adds HfO₂ to HfO₂, which should shift nothing, yet its vacuum step lies 0.26 ± 0.05 V from that of the stack with no layer, for an unknown cause. So the zero of these shifts is unsure by about that much, and those from the blank were mostly more negative than the measured ones. This layer's mean shift is negative from the blank and positive from the stack with no layer, so the calculation doesn't show which way it moves a threshold.", "threshold_shift_of_all_cells_V": {"mean": -0.131, "standard_error": 0.073, "cells": 128, "mean_from_the_stack_with_no_layer": 0.133}, "r2SCAN": {"vacuum_step_hafnia_less_silica_eV": -1.991, "slab_gap_eV": 2.161, "highest_filled_state_shares": {"O": 0.94, "Si": 0.06, "Hf": 0.0, "Be": 0.0, "Tb": 0.0}, "lowest_empty_state_shares": {"O": 0.38, "Si": 0.0, "Hf": 0.61, "Be": 0.0, "Tb": 0.0}, "threshold_shift_V": 1.015, "largest_force_left_eV_per_angstrom": 0.076, "dopants": {"Be": {"effective_coordination_number": 3.4, "oxygen_bond_angstrom": 1.588, "share_of_its_oxygens_on_Si": 0.5, "share_of_its_oxygens_on_Hf": 0.78}, "Tb": {"effective_coordination_number": 5.49, "oxygen_bond_angstrom": 2.338, "share_of_its_oxygens_on_Si": 0.67, "share_of_its_oxygens_on_Hf": 0.83}}, "Si_O_Si_bridges": 38, "oxygens_on_one_Si": 21, "O_O_bonds": 0}, "structure_from_the_learned_potentials": {"cell_angstrom": [10.5, 10.5, 28.0], "elements": "O O O O O O Si O Si Si Si O O O O O Si Si Si O O O O O O Si Si Si O O O Si O O O O Si O O O O Si O O O O Si Si O O Si Si O O Si O O O O O Si Si Si Si O O O Si O O O Si O O Hf O O Hf O Hf O O O Hf O Hf O O O O Hf O Hf Hf Hf Hf O O O O O O Hf O O O Hf O Hf O O O O Hf O O Hf Hf O O O Hf O O Hf O Hf O O O Hf Hf O O O Hf Hf O O O O Hf O O O O Be O O Be Tb Be Be O O O Be O O Be Tb", "tags": "10111001101101000101001001100010000101111001000010001111001111100101010121112212222122111221211121121122211112112222121221122112211122122111222111111111111111111", "positions_angstrom": [[7.851, 2.303, 10.152], [5.072, 6.774, 6.445], [4.033, 6.202, 10.628], [5.456, 6.626, 12.929], [10.154, 0.584, 12.51], [7.881, 7.636, 6.108], [1.552, 8.604, 6.451], [6.095, 8.958, 10.683], [2.918, 5.591, 9.604], [4.148, 9.952, 6.283], [7.394, 2.179, 11.698], [2.946, 7.091, 12.821], [2.979, 3.093, 6.353], [2.291, 4.264, 10.37], [3.766, 5.393, 8.175], [9.77, 1.144, 8.54], [4.413, 2.364, 6.584], [6.232, 9.702, 12.082], [8.202, 1.289, 8.944], [1.521, 6.505, 9.547], [1.189, 4.68, 7.934], [5.832, 3.13, 6.276], [2.184, 0.032, 12.183], [2.469, 7.542, 7.315], [9.342, 5.638, 5.387], [0.609, 7.539, 15.953], [3.632, 0.664, 11.886], [9.357, 4.074, 5.834], [6.7, 7.83, 8.3], [0.802, 9.751, 7.314], [10.122, 4.742, 9.942], [0.252, 5.694, 8.795], [4.373, 0.968, 5.736], [9.897, 6.681, 7.795], [2.63, 5.498, 5.852], [8.561, 7.908, 10.245], [3.447, 0.871, 8.737], [6.323, 3.298, 12.208], [0.634, 10.062, 10.063], [3.855, 4.535, 12.653], [7.445, 6.222, 14.422], [7.42, 2.819, 6.556], [1.883, 1.278, 8.554], [0.653, 5.381, 12.237], [0.444, 3.66, 5.746], [4.423, 2.023, 8.172], [1.805, 4.212, 6.478], [0.62, 0.262, 8.554], [6.954, 0.67, 12.063], [3.784, 10.035, 7.876], [9.432, 7.019, 6.255], [6.34, 7.835, 6.722], [8.452, 10.177, 16.596], [10.108, 6.913, 14.791], [7.362, 8.676, 9.594], [1.874, 7.876, 14.994], [8.34, 2.939, 5.148], [7.462, 1.465, 7.489], [7.009, 8.755, 13.18], [3.86, 0.693, 10.301], [0.769, 4.291, 11.035], [6.402, 7.435, 13.984], [4.772, 7.77, 17.913], [3.541, 6.37, 6.9], [8.438, 3.956, 7.232], [7.715, 10.28, 9.294], [2.795, 9.296, 5.578], [4.079, 6.1, 12.246], [5.598, 9.187, 6.158], [8.612, 2.732, 12.678], [0.24, 7.899, 5.711], [0.684, 10.11, 11.669], [7.723, 3.044, 20.834], [10.165, 1.868, 15.299], [2.172, 6.687, 18.729], [8.678, 6.248, 16.976], [7.723, 10.045, 20.835], [3.884, 1.29, 21.331], [0.375, 8.711, 12.441], [1.219, 6.539, 22.426], [7.767, 1.292, 22.791], [10.251, 6.541, 21.032], [10.25, 3.041, 21.034], [7.632, 2.619, 18.682], [2.514, 4.79, 22.802], [1.22, 3.039, 22.427], [1.292, 8.5, 18.799], [1.106, 0.514, 18.046], [1.057, 3.321, 17.231], [7.766, 4.792, 22.789], [6.474, 3.039, 22.421], [3.866, 8.176, 19.279], [9.137, 4.79, 21.319], [2.508, 3.145, 18.668], [7.421, 3.984, 14.026], [6.474, 10.018, 16.664], [0.073, 1.29, 22.847], [1.139, 4.901, 19.084], [9.101, 4.429, 15.124], [5.327, 1.289, 22.852], [8.962, 1.116, 19.148], [6.438, 1.242, 17.718], [1.22, 10.039, 22.427], [0.072, 4.791, 22.848], [2.473, 6.543, 20.845], [6.037, 3.74, 17.81], [1.019, 7.026, 13.17], [8.723, 4.91, 19.188], [5.439, 2.476, 16.196], [10.249, 10.039, 21.036], [0.637, 2.826, 11.646], [8.944, 3.133, 17.351], [4.998, 10.04, 21.039], [6.473, 6.539, 22.42], [2.514, 1.293, 22.804], [5.326, 8.289, 22.852], [2.701, 10.032, 18.691], [9.137, 1.29, 21.319], [1.993, 3.341, 14.159], [2.472, 3.044, 20.844], [7.724, 6.544, 20.834], [7.721, 6.79, 18.642], [3.564, 6.84, 17.262], [2.514, 8.292, 22.801], [3.886, 8.289, 21.33], [8.982, 8.302, 19.119], [10.136, 4.762, 17.693], [5.326, 4.79, 22.852], [7.766, 8.291, 22.789], [1.879, 0.282, 15.076], [9.874, 9.94, 18.229], [1.688, 2.217, 15.631], [0.072, 8.288, 22.849], [4.998, 3.04, 21.039], [5.734, 6.312, 18.34], [6.474, 10.038, 22.421], [9.137, 8.29, 21.319], [0.033, 8.931, 16.482], [7.472, 2.51, 15.332], [6.337, 8.485, 17.98], [4.998, 6.539, 21.038], [3.884, 4.789, 21.331], [2.472, 10.046, 20.845], [3.778, 4.68, 19.077], [3.82, 2.117, 12.606], [3.479, 2.618, 16.812], [5.154, 4.89, 18.34], [3.472, 1.362, 19.217], [5.236, 0.586, 15.433], [4.924, 3.353, 12.968], [10.125, 10.354, 14.751], [10.054, 2.129, 12.39], [2.802, 3.357, 12.913], [0.858, 6.395, 17.066], [5.672, 8.214, 15.231], [4.673, 10.074, 12.627], [8.995, 2.859, 15.783], [5.43, 3.661, 14.524], [4.118, 9.359, 17.183], [8.804, 6.014, 15.346], [3.628, 9.405, 14.925]]}, "structure_after_r2SCAN": {"cell_angstrom": [10.5, 10.5, 28.0], "elements": "O O O O O O Si O Si Si Si O O O O O Si Si Si O O O O O O Si Si Si O O O Si O O O O Si O O O O Si O O O O Si Si O O Si Si O O Si O O O O O Si Si Si Si O O O Si O O O Si O O Hf O O Hf O Hf O O O Hf O Hf O O O O Hf O Hf Hf Hf Hf O O O O O O Hf O O O Hf O Hf O O O O Hf O O Hf Hf O O O Hf O O Hf O Hf O O O Hf Hf O O O Hf Hf O O O O Hf O O O O Be O O Be Tb Be Be O O O Be O O Be Tb", "tags": "10111001101101000101001001100010000101111001000010001111001111100101010121112212222122111221211121121122211112112222121221122112211122122111222111111111111111111", "positions_angstrom": [[7.796, 2.285, 10.143], [5.072, 6.774, 6.445], [3.949, 6.085, 10.639], [5.421, 6.442, 12.809], [10.095, 0.44, 12.419], [7.881, 7.636, 6.108], [1.552, 8.604, 6.451], [6.111, 8.863, 10.641], [2.877, 5.501, 9.572], [4.148, 9.952, 6.283], [7.33, 2.062, 11.668], [2.931, 7.058, 12.856], [2.979, 3.093, 6.353], [2.264, 4.119, 10.243], [3.766, 5.393, 8.175], [9.77, 1.144, 8.54], [4.413, 2.364, 6.584], [6.216, 9.574, 12.046], [8.202, 1.289, 8.944], [1.517, 6.465, 9.571], [1.189, 4.68, 7.934], [5.832, 3.13, 6.276], [2.164, -0.13, 12.134], [2.469, 7.542, 7.315], [9.342, 5.638, 5.387], [0.403, 7.159, 15.841], [3.601, 0.537, 11.853], [9.357, 4.074, 5.834], [6.7, 7.83, 8.3], [0.802, 9.751, 7.314], [10.098, 4.718, 9.907], [0.252, 5.694, 8.795], [4.373, 0.968, 5.736], [9.897, 6.681, 7.795], [2.63, 5.498, 5.852], [8.636, 7.949, 10.247], [3.447, 0.871, 8.737], [6.214, 3.133, 12.183], [0.648, 9.979, 10.011], [3.715, 4.419, 12.668], [7.356, 5.984, 14.318], [7.42, 2.819, 6.556], [1.883, 1.278, 8.554], [0.79, 5.153, 12.183], [0.444, 3.66, 5.746], [4.423, 2.023, 8.172], [1.805, 4.212, 6.478], [0.62, 0.262, 8.554], [6.941, 0.542, 12.05], [3.784, 10.035, 7.876], [9.432, 7.019, 6.255], [6.34, 7.835, 6.722], [8.201, 9.79, 16.437], [9.952, 6.589, 14.613], [7.424, 8.652, 9.584], [1.703, 7.511, 14.946], [8.34, 2.939, 5.148], [7.462, 1.465, 7.489], [6.967, 8.593, 13.156], [3.869, 0.652, 10.285], [0.751, 4.12, 10.918], [6.35, 7.219, 13.877], [4.533, 7.363, 17.734], [3.541, 6.37, 6.9], [8.438, 3.956, 7.232], [7.699, 10.284, 9.293], [2.795, 9.296, 5.578], [3.984, 5.978, 12.24], [5.598, 9.187, 6.158], [8.543, 2.599, 12.649], [0.24, 7.899, 5.711], [0.65, 9.982, 11.613], [7.45, 2.603, 20.655], [9.952, 1.48, 15.145], [1.95, 6.215, 18.536], [8.485, 5.933, 16.837], [7.45, 9.604, 20.656], [3.612, 0.85, 21.152], [0.351, 8.589, 12.43], [0.946, 6.099, 22.247], [7.494, 0.852, 22.612], [9.978, 6.101, 20.853], [9.977, 2.6, 20.855], [7.381, 2.221, 18.525], [2.241, 4.349, 22.623], [0.947, 2.599, 22.248], [1.081, 8.033, 18.614], [0.832, 0.088, 17.917], [0.814, 2.886, 17.061], [7.494, 4.351, 22.61], [6.201, 2.598, 22.242], [3.63, 7.744, 19.102], [8.864, 4.35, 21.14], [2.253, 2.704, 18.484], [7.268, 3.736, 14.01], [6.224, 9.627, 16.509], [-0.2, 0.849, 22.668], [0.872, 4.463, 18.899], [8.949, 4.105, 15.141], [5.054, 0.848, 22.673], [8.683, 0.689, 18.997], [6.195, 0.865, 17.554], [0.947, 9.598, 22.248], [-0.2, 4.35, 22.669], [2.2, 6.103, 20.666], [5.793, 3.357, 17.653], [0.946, 6.839, 13.078], [8.45, 4.479, 18.995], [5.219, 2.105, 16.04], [9.976, 9.599, 20.857], [0.505, 2.647, 11.449], [8.731, 2.662, 17.222], [4.725, 9.599, 20.86], [6.2, 6.098, 22.241], [2.241, 0.852, 22.624], [5.053, 7.848, 22.673], [2.436, 9.59, 18.502], [8.864, 0.85, 21.14], [1.76, 3.027, 14.044], [2.199, 2.604, 20.665], [7.451, 6.103, 20.655], [7.472, 6.38, 18.479], [3.356, 6.402, 17.074], [2.242, 7.852, 22.622], [3.613, 7.849, 21.15], [8.718, 7.896, 18.963], [9.871, 4.334, 17.489], [5.054, 4.349, 22.673], [7.493, 7.851, 22.61], [1.657, -0.116, 14.94], [9.591, 9.535, 18.064], [1.465, 1.825, 15.462], [-0.201, 7.848, 22.67], [4.725, 2.599, 20.86], [5.493, 5.908, 18.178], [6.201, 9.598, 22.242], [8.864, 7.849, 21.14], [-0.215, 8.537, 16.344], [7.274, 2.163, 15.193], [6.088, 8.086, 17.824], [4.725, 6.098, 20.858], [3.612, 4.349, 21.152], [2.199, 9.605, 20.666], [3.516, 4.264, 18.893], [3.734, 1.989, 12.588], [3.249, 2.218, 16.648], [4.883, 4.499, 18.142], [3.214, 0.918, 19.04], [5.003, 0.228, 15.288], [4.807, 3.215, 12.928], [9.899, 9.955, 14.56], [9.982, 1.985, 12.317], [2.689, 3.212, 12.911], [0.643, 5.956, 16.882], [5.548, 7.928, 15.108], [4.646, 9.935, 12.557], [8.789, 2.419, 15.664], [5.268, 3.45, 14.483], [3.874, 8.937, 17.001], [8.675, 5.718, 15.231], [3.424, 9.024, 14.684]]}, "notes_on_the_results": {"known_limit": "Where our DFT code holds a lanthanide's 4f shell in the core, it uses pslibrary's PAW files with an added f projector. That projector was set by agreement with VASP, so a repeat in VASP isn't wholly independent. "}, "run_times": ["melt and quench of 2 cells with the learned potential PET-MAD, 64 runs (161 atoms): 2,638 to 6,477 s each on 4 vCPUs (AMD EPYC, Intel Xeon).", "r²SCAN relaxation in our DFT code, 128 runs (161 atoms): 132 to 972 s each on 16 vCPUs (AMD EPYC, Intel Xeon).", "HSE06 single point in our DFT code, 4 runs (161 atoms): 801 to 875 s each on 16 vCPUs (AMD EPYC, Intel Xeon)."]}